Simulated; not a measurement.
{"material": "amorphous Hf₈₂Lu₁₈ oxide", "nominal_atomic_percent": {"Hf": 28.18, "Lu": 6.19, "O": 65.64}, "how_its_cells_were_made": "The learned potential PET-MAD-S 1.6 cooled 6 melts of about 99 atoms (starting temperature 4100 to 4500 K) at 90 to 99 K/ps, with its pressure corrected to DFT's, to 45% of their starting temperature, and then to 300 K in a few ps. VASP, in r²SCAN+rVV10 without spin, then relaxed each glass's atoms and volume at 0 K. Springs kept the hot anions from pairing. So fast a quench leaves more disorder than a real glass has, and the composition may really crystallise or unmix.", "cell": "Number 1 of 6. One cell's values scatter about the glass's.", "atoms_in_the_cell": {"Hf": 28, "Lu": 6, "O": 65}, "structure": {"method": "A learned potential's quench, last relaxed in r²SCAN+rVV10 by our DFT code.", "cubic_cell_side_angstrom": 10.67, "positions_angstrom": {"Hf": [[1.0, 2.67, 4.92], [8.12, 4.89, 10.53], [6.07, 3.15, 1.79], [8.79, 8.71, 10.38], [0.45, 6.42, 10.06], [10.04, 10.17, 2.92], [10.25, 10.4, 6.27], [2.76, 1.87, 7.7], [7.43, 8.95, 4.89], [4.22, 5.26, 10.57], [4.43, 0.17, 5.33], [2.5, 1.38, 2.47], [7.41, 10.19, 7.97], [1.35, 5.43, 7.23], [6.85, 5.65, 4.67], [8.47, 1.66, 10.55], [2.61, 8.83, 7.92], [4.54, 6.85, 2.71], [8.26, 7.41, 2.29], [10.0, 5.64, 4.53], [1.57, 4.72, 2.06], [4.62, 6.59, 6.71], [6.09, 3.88, 8.12], [2.64, 8.89, 1.04], [1.09, 3.14, 10.07], [7.39, 1.61, 5.36], [1.69, 7.86, 4.6], [9.22, 2.56, 2.94]], "Lu": [[4.17, 3.89, 4.86], [8.63, 6.88, 7.58], [4.59, 1.25, 10.27], [5.38, 8.65, 9.96], [6.24, 10.46, 2.15], [9.47, 3.1, 7.34]], "O": [[7.37, 8.34, 8.86], [4.86, 3.38, 0.06], [7.25, 1.82, 3.24], [4.44, 1.8, 2.05], [0.51, 9.45, 4.52], [10.01, 7.83, 9.11], [7.04, 8.61, 0.83], [6.38, 5.16, 0.83], [6.55, 7.35, 5.96], [0.46, 6.83, 5.92], [5.55, 9.7, 4.06], [7.41, 5.49, 8.74], [5.95, 4.18, 3.53], [9.04, 7.61, 4.21], [6.48, 7.23, 3.25], [8.22, 3.32, 1.28], [0.55, 1.53, 6.57], [0.31, 1.39, 3.49], [10.19, 5.24, 8.41], [8.68, 8.98, 6.65], [7.51, 3.1, 9.45], [1.51, 10.36, 1.79], [4.61, 6.16, 4.56], [6.59, 1.34, 0.66], [5.82, 10.61, 9.07], [3.61, 5.19, 2.07], [8.85, 0.06, 4.68], [1.66, 3.6, 8.17], [1.45, 2.75, 1.34], [4.69, 5.41, 8.64], [7.34, 2.97, 6.82], [1.85, 6.88, 8.54], [8.41, 5.44, 3.19], [10.03, 2.4, 9.44], [8.65, 10.56, 9.64], [5.73, 4.81, 6.3], [2.89, 0.51, 4.19], [2.44, 1.6, 9.73], [8.9, 6.66, 0.44], [2.23, 4.89, 10.55], [4.58, 8.05, 8.06], [9.35, 0.96, 1.6], [8.5, 5.45, 5.91], [4.35, 7.23, 0.62], [4.49, 9.98, 0.99], [0.83, 9.47, 7.41], [6.5, 10.48, 6.17], [3.12, 8.05, 5.97], [2.44, 3.34, 3.53], [2.95, 9.32, 9.79], [10.54, 4.7, 0.45], [3.39, 10.66, 7.11], [2.79, 2.62, 5.89], [3.09, 8.15, 3.02], [8.73, 0.92, 7.17], [9.81, 8.76, 1.49], [1.44, 7.31, 0.82], [1.08, 6.27, 3.44], [7.97, 9.43, 2.95], [5.32, 1.91, 5.17], [9.13, 2.7, 4.96], [10.64, 4.01, 3.3], [0.25, 4.25, 5.9], [3.06, 5.3, 6.3], [4.61, 2.44, 8.2]]}}, "density": {"method": "The volume that VASP's r²SCAN+rVV10 gave after the learned potential's quench.", "known_error": "It was 4% from the measured density (root mean square) in 45 oxide glasses and dense films.", "g_per_cm3": 9.69}, "thermal_conductivity": {"method": "Calculated by the harmonic theory of Allen and Feldman, in r²SCAN+rVV10 without spin, by our plane-wave PAW DFT code. That relaxed the cell's atoms again at its volume, to 0.003 eV/Å, and found its force constants by perturbation theory, at 500 eV and Γ. They were interpolated to 4×4×4 wavevectors, with the long-ranged forces of the Born charges. A mode's diffusivity sums its couplings to the others by the heat flux, and we gave that sum's delta function a Gaussian's standard deviation of 1.1 meV, which is four spacings of the lower half of the modes. The modes have Bose–Einstein statistics, and the structure is frozen at every temperature. Anharmonicity, the long free paths of sound waves, any electrons' heat and a film's interfaces are left out.", "known_error": "It usually reads low, and it failed its check on films. For about 55 bulk oxide glasses at room temperature, it gave a median 0.8 of the measured value, and 0.65 to 1.1 for eight in ten. About a quarter of those were measured as diffusivities, which we multiplied by our own heat capacities. For 19 oxide and nitride films the median was 0.8 too, but that range was 0.5 to 1.6, and it predicted the changes between one laboratory's films no better than assuming none. In–Zn and In–Ga–Zn oxides read 0.45 to 0.75, and no oxide of Hf or Zr could be checked. Other temperatures are nearly unchecked, and the cold values can be much lower still, as Si₃N₄'s was at 100 K.", "at_300_k_w_per_m_k": 0.857, "along_x_y_and_z_at_300_k_w_per_m_k": [0.815, 0.807, 0.949], "by_temperature_w_per_m_k": {"100 K": 0.426, "150 K": 0.583, "200 K": 0.705, "250 K": 0.793, "300 K": 0.857, "400 K": 0.937, "500 K": 0.982, "600 K": 1.01}}, "dielectric_response": {"method": "Perturbation theory in r²SCAN+rVV10 by our DFT code, on a shifted 2×2×2 mesh, with the ions' part from the harmonic modes at Γ. One soft mode can dominate that part in a cell.", "known_error": "These weren't themselves checked against measurements. In 356 oxide cells both constants were a median 2% above those of a method in VASP, whose static constant erred by about 25% against measured oxides. That one was 1.6 to 1.8 times too high for five of nine films with much La or Zr, and only 0.4 to 0.6 of the four highest measured constants, those of Nb₂O₅, SrTa₂O₆, LaLuO₃ and a bismuth borate.", "electronic_dielectric_constant": 4.38, "static_dielectric_constant": 21.0, "mean_born_charges_e": {"Hf": 4.98, "Lu": 3.89, "O": -2.5}}, "run_times": ["r²SCAN+rVV10 relaxation, perturbation theory with a field and Allen–Feldman sums in our DFT code (99 atoms): 893 s on 16 vCPUs (AMD EPYC)."]}